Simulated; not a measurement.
{"formula": "CaS2O6", "space_group": "R3", "property": "orbital make-up of the electronic states", "method": {"name": "r²SCAN+rVV10, with Löwdin's projections of the states", "program": "our DFT code", "known_error": "In our tests on 61 crystals, our DFT code and VASP agreed within 0.05 eV on a centre and 1 point on a share nine times in ten, but another choice of orbitals often changes a share by 10 to 60% of itself, and typically moves a centre by 0.1 eV, or by 0.3 for an early metal's d and 0.7 for a metal's p."}, "notes": ["Our DFT code projects the states on free atoms' orbitals, made orthogonal by Löwdin's method, and our own script averages over energy, so counts and shares are approximate.", "A shell's centre is the mean energy of the middle 80% of its filled states, over all its element's atoms, and its marks are the means around their 10% and 90% points. Its count includes its share of the bonds, so a formally empty shell has one too.", "Energies are from the valence-band top, and states are counted down to −12 eV. A shell may have gaps between its marks, so its centre is a mean and needn't be a level. Weight in a distant band can pull a mark far out, and the centre too.", "The shares of the highest filled and the lowest empty state are means over any states that are degenerate with them. Those within 0.3 eV can differ, since a flatter band nearby can outweigh that state.", "The empty d shell of Ca is projected on for the shares, and not for the counts.", "The d shell of Ca is wide enough to take in part of the neighbours' states, so its weight in the filled states can be too high.", "The remaining notes are on the crystal's structure and ground state.", "The gap in r²SCAN+rVV10 is typically 20 to 30% too narrow, by our tests."], "caution": "Some of these results are doubtful; see the notes after them.", "structure": {"cell": {"a": 5.571, "c": 16.644}, "sites": [["Ca", "3a", 0, 0, 0], ["S", "3a", 0, 0, 0.2693], ["S", "3a", 0, 0, 0.398], ["O", "9b", 0.1252, 0.3829, 0.0853], ["O", "9b", 0.1269, 0.7446, 0.9153]], "relaxed_in": "r²SCAN+rVV10", "starting_structure": "a calculated one from the Alexandria database"}, "values": {"filled_shells": {"S 3p": {"electrons_per_atom": 1.7, "centre_eV": -6.49, "lower_mark_eV": -10.9, "upper_mark_eV": -3.0}, "O 2p": {"electrons_per_atom": 4.9, "centre_eV": -2.89, "lower_mark_eV": -6.5, "upper_mark_eV": -0.5}}, "shares_within_0.3_eV_of_the_valence_band_top_percent": {"O 2p": 78, "S 3p": 7, "Ca 3d": 1, "the rest": 15}, "shares_within_0.3_eV_of_the_conduction_band_bottom_percent": {"S 3p": 9, "Ca 3d": 9, "O 2p": 8, "the rest": 74}, "shares_of_the_highest_filled_state_percent": {"O 2p": 75, "S 3p": 8, "Ca 3d": 2, "the rest": 15}, "shares_of_the_lowest_empty_state_percent": {"S 3p": 9, "Ca 3d": 8, "O 2p": 2, "the rest": 81}}, "ground_state": {"method": "r²SCAN+rVV10", "program": "our DFT code", "energy_above_hull_meV_per_atom": 121, "magnetic_order": "none"}, "notes_on_the_results": {"notes": ["What a shell has below the lowest energy that is counted, as in the 2s bands of N, O and F, is left out, so its count can be short. That limit may run through a band here, so the marks and centres of S 3p may depend on it.", "The rest of the states lies in shells that aren't named, such as most elements' outer s, or in no orbital, as between the atoms. At the conduction-band bottom it is so large that the named shells are a poor description. Most metals' empty p shells aren't projected on, so their neighbours' counts and shares take in part of that weight."]}, "run_times": {"this_property": ["Our DFT code, r²SCAN+rVV10 single point with density of states, 2 runs (9 atoms, 6×6×6 k-mesh, 12×12×12 k-mesh for the density of states): 22 to 23 s each on 16 vCPUs (AMD EPYC).", "Of these, the runs added for the analysis of the shells (methods run: r²SCAN+rVV10) used 6.1 vCPU-minutes.", "Of these, the runs added for the analysis of the band edges (methods run: r²SCAN+rVV10) used 5.9 vCPU-minutes.", "A calculation may also rest on runs that weren't added for it."]}}